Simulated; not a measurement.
{"formula": "WRu3", "space_group": "Imm2", "property": "Mössbauer parameters", "of": {"nucleus": "99Ru"}, "method": {"name": "r²SCAN", "program": "dft", "known_error": "In our tests its isomer shifts missed 11 measured ones by 0.06 mm/s on average, of a range of 1.9."}, "notes": ["The parameters are for atoms at rest. Velocities are for the γ ray of 89.4 keV. The coupling is eQVzz, for the excited level's tabulated quadrupole moment Q of +231 mb (Stone, IAEA, INDC(NDS)-0833, 2021). A site's number counts its element's sites in the structure's order.", "The isomer shift is against Ru metal, from the density at the nucleus by a straight line that is fitted to the measured shifts of 11 sites. Four of those are complex ions, which we calculated in salts of our own choice. We haven't compared this nucleus's calculated couplings with measured ones.", "Spin–orbit coupling is left out, which can move the gradients at and beside W. In our tests it moved some heavy elements' by next to nothing, and Bi's in Bi₂Se₃ by over half."], "caution": "The crystal's structure or ground state is in some doubt; see the notes after the results.", "structure": {"cell": {"a": 2.745, "b": 8.67, "c": 4.731}, "sites": [["W", "2a", 0, 0, 0], ["Ru", "2b", 0, 0.5, 0.0052], ["Ru", "4d", 0, 0.2491, 0.6708]], "relaxed_in": "r²SCAN", "starting_structure": "a calculated one from the Alexandria database"}, "values": {"sites": {"Ru1": {"isomer_shift_mm_per_s": 0.05, "quadrupole_coupling_mm_per_s": -0.14, "Vzz_1e21_V_per_m2": -1.76, "asymmetry": 0.3, "Vzz_axis": "along c"}, "Ru2": {"isomer_shift_mm_per_s": 0.01, "quadrupole_coupling_mm_per_s": -0.19, "Vzz_1e21_V_per_m2": -2.51, "asymmetry": 0.41, "Vzz_axis": "at 15° to its shortest bond (to W)"}}, "mean_isomer_shift_mm_per_s": 0.02}, "ground_state": {"method": "r²SCAN", "program": "dft", "energy_above_hull_meV_per_atom": 40, "magnetic_order": "none"}, "notes_on_the_results": {"notes": ["By Löwdin's projections, Ru1's d orbitals hold 7.23 electrons, and dxy + dx²−y² − (dxz + dyz)/2 − dz² is −0.11, with z along the axis of Vzz; Ru2's d orbitals hold 7.22 electrons, and dxy + dx²−y² − (dxz + dyz)/2 − dz² is −0.06, with z along the axis of Vzz. These counts move charge from anions to cations, so they compare only between sites with like neighbours, and to about 0.03 electron. A positive imbalance makes Vzz more positive, but uneven p orbitals, which aren't counted, often outweigh it.", "The remaining notes are on the crystal's structure and ground state.", "The crystal lies 40 meV per atom above another structure of this formula, one from the Materials Project in space group P6_3/mmc."]}, "run_times": {"this_property": ["r²SCAN single point with electric field gradients, 2 runs (4 atoms): 15 s (7,680 k-points) and 24 s (18,432 k-points) on 16 vCPUs (AMD EPYC).", "r²SCAN single point (4 atoms, 3,888 k-points): 36 s on 4 vCPUs (AMD EPYC).", "Together these used 13 vCPU-minutes."]}}